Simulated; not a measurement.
{"formula": "CsF", "space_group": "Pm-3m", "property": "Bader charges", "method": {"name": "r²SCAN, with Bader's analysis of the density", "program": "our DFT code", "known_error": "In our tests on over 100 crystals, our DFT code's and VASP's mean charges of an element differed by 0.01 e in the median, and by about 0.3 e at most, in perchlorates, where our DFT code's match a calculation with all the electrons."}, "notes": ["A Bader charge is not an oxidation state: in a salt it's usually smaller, and in an alloy it also counts how the atoms share the space.", "Our own script averages the atoms' charges, and gives any maximum of the density on a bond between two like atoms of a non-metal or metalloid to those atoms.", "The remaining notes are on the crystal's structure and ground state.", "A real form can lie above another if it is made at high pressure or temperature. DFT can also misrank two forms, as r²SCAN puts rutile above anatase, and hcp Co above bcc.", "The gap of a halide in r²SCAN is typically 25 to 35% too narrow, by our tests."], "structure": {"cell": {"a": 3.635}, "sites": [["Cs", "1a", 0, 0, 0], ["F", "1b", 0.5, 0.5, 0.5]], "relaxed_in": "r²SCAN", "starting_structure": "a calculated one from the Materials Project"}, "values": {"mean_charges_e": {"Cs": 0.88, "F": -0.88}, "mean_basin_volumes_Å3": {"Cs": 30.5, "F": 17.5}}, "ground_state": {"method": "r²SCAN", "program": "our DFT code", "energy_above_hull_meV_per_atom": 72, "magnetic_order": "none"}, "notes_on_the_results": {"notes": ["The remaining notes are on the crystal's structure and ground state.", "The crystal lies 72 meV per atom above another structure of this formula, a measured one (COD 9008621) in space group Fm-3m."]}, "run_times": {"this_property": ["Our DFT code, r²SCAN single point with Bader charges (2 atoms, 864 k-points): 2 s on 4 vCPUs (AMD EPYC)."]}}